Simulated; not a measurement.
{"step": "RuF5* + Al* → RuF4* + AlF*", "covered_by": "Al*, 14 in the cell, or 13.8 a nm²", "face": "Ru(0001)", "about": "Part of a network of reactions for the thermal atomic layer deposition of Ru on itself. The slab was cut from the crystal at rev-vdW-DF2's lattice (a = 2.711, c = 4.276 Å), and is 6.4 Å thick, with its lowest 50% of atoms held. In rev-vdW-DF2's tests of this slab with Cl, CO and an adatom, a finer k-mesh than the energies' moved an energy of adsorption by up to 0.01 eV (0.5%), a wider cell (where the site was the same) by 0.01 eV (0.6%), and more held layers by 0.07 eV (3.3%), where the percentages are of those energies' mean size.", "method": "Plane-wave PAW DFT in our DFT code. rev-vdW-DF2 made the structures and vibrations, from starts that learned potentials proposed, and r²SCAN+rVV10, optB88-vdW and RPBE are single points on those structures. optB88-vdW is close kin to rev-vdW-DF2, so their agreement shows little. RPBE has no dispersion, so it binds large fragments too weakly, to the slab and to each other. A star marks what is adsorbed. Energies are electronic, with no zero-point energy unless they say so. PET-MAD ran with D3 dispersion. The slab is Ru64, with its lowest 32 atoms held, in a cell of 1.02 nm² by 25 Å, with a dipole correction. Its k-mesh is 2×2 shifted for structures and 3×3 shifted for energies, which are extrapolated from a Gaussian smearing of 0.2 eV. Each energy had a search for lower electronic states. rev-vdW-DF2's also tested for a magnet, and the other methods have spin only where it found one. In a bond or a structure the slab's atoms are marked (s) and the layer's (l), and z is from the slab's highest atom under the layer alone. Atoms count as bonded within 1.22 times the sum of their covalent radii plus 0.1 Å, and hollows of different stacking aren't told apart. Wavenumbers are with the slab held still, so by the reduced mass the stretch of a bond to one of its atoms is too low, by up to about half where that atom is much the lighter. The layer is held still too, so the stretch of a heavy atom's bond to one of its light atoms can be several times too low. The layer serves as the surface. Its atoms stay near their places in the lowest arrangement found in which all touch the slab, and none of the slab's moves by over about 1.8 Å. Each energy is taken against that layer alone. Whatever the equation names is added to the whole layer. Whether such a layer would form, or last at a process's temperature, isn't tested here. Each reactant and product is at its lowest found, in a cell of its own with the whole layer.", "the_layer_alone_in_rev-vdW-DF2": {"copies_by_their_bonds": {"Al to 3 Ru": 14}, "contacts_of_bonding_length_between_copies": {"Al–Al": 36}}, "search": "The learned potential PET-MAD began 36 scans and 80 guesses with the bonds half made, and refined the lowest. DFT tried 2 of its lowest paths, and a lower one may exist. Moves between sites are taken to be faster than the step.", "known_errors": ["Against 15 barriers of small molecules on Ru, Rh, Ir and NiAl, derived from measurements (three are those of functionals that match molecular beams, one of them RPBE), the mean absolute error was 0.41 eV (46% of the mean size) in rev-vdW-DF2, 0.50 (55%) in r²SCAN+rVV10, 0.35 (39%) in optB88-vdW and 0.16 (18%) in RPBE. On average rev-vdW-DF2 put the 7 from the gas 0.56 eV (77%) too low, the 5 splittings on the surface 0.29 eV (31%) too low and the 3 recombinations 0.28 eV (22%) too high. In rev-vdW-DF2, 29 differences between them of over 0.2 eV (0.87 on average) were 58% off, and 86% had the right sign. So rev-vdW-DF2 missed our pass mark (0.2 eV and 25%, with differences under 50% off and 85% right in sign). RPBE met it. Trends between faces are barely tested. No measured case had a halogen, a precursor or a large ligand, or was on Mo or a silicide.", "In all 26 whole reactions that were checked against tabulated enthalpies (of metal halides, carbonyls and RuO₄), all four methods put the way from the gaseous precursor to the film too far uphill, by a mean 1.6 to 1.9 eV a molecule (47% to 57% of the mean size). Their spread doesn't show this error, and how it's shared among the steps is unknown.", "That check is of clean faces. Among spectators only two values were checked, water's binding among O on Ru and CO's barrier to burning among O on Rh (with 0.44 of a layer, against the measured 0.5), and the mean absolute error was 0.18 eV (20% of the mean size) in rev-vdW-DF2, 0.33 (37%) in r²SCAN+rVV10, 0.18 (21%) in optB88-vdW and 0.27 (30%) in RPBE. These are too few for a pass.", "A lower arrangement may exist. A fragment that is no step's reactant has seldom had such a start.", "Of 161 random states and tops on covered faces, a search twice as long from another seed found one lower by over 0.1 eV for 29 (18%), by 1.12 eV at most, and only a higher one for 25. It found one for 1 of the 2 that had none.", "In 14 random cases with no spin in the narrower cells, VASP's r²SCAN+rVV10 gave the saddles' heights over their two ends within 0.008 eV of this program's on average (1.0% of their mean size), and 0.04 eV at worst."], "outcome": "The top is a saddle that was converged on DFT's forces, with a negative curvature along its mode. DFT relaxations from its two sides gave the structures before and after it. Those could stop at 0.05 eV/Å, so either may be a shelf and no true minimum.", "top_above_the_reactants_eV": {"covered": {"rev-vdW-DF2": 1.32, "r²SCAN+rVV10": 2.1, "optB88-vdW": 1.12, "RPBE": 1.49, "range": "0.98 eV, 65% of their mean size (0.98 eV without RPBE)"}, "clean": {"rev-vdW-DF2": 0.09, "r²SCAN+rVV10": 0.19, "optB88-vdW": 0.08, "RPBE": 0.15}}, "rise_of_the_top_from_the_clean_face_eV": {"rev-vdW-DF2": -0.67, "r²SCAN+rVV10": -0.43, "optB88-vdW": -0.85, "RPBE": -1.02, "range": "0.59 eV, 79% of their mean size (0.42 eV without RPBE)", "signs": "agree"}, "rates": {"about": "By transition-state theory, at kT/h over the highest in free energy of the top and the two sides, with no tunnelling, diffusion or count of equivalent paths. Where two fragments meet, a constant is per site, and is to be multiplied by both coverages. The adsorbate's atoms vibrate harmonically on a rigid slab, with imaginary modes and those under 50 cm⁻¹ raised to that, which understates the entropy of what is loosely bound. They leave out the layer's own vibrations and the entropy of its arrangements. The products apart have no energy here, so no rise to them is counted.", "°C": [200, 300, 400], "forward": {"rev-vdW-DF2_zero_point_change_to_the_top_eV": -0.03, "rev-vdW-DF2_prefactor_over_the_top_at_300_°C_per_s": "1.9e+13", "log10_rate_constant_per_s": {"rev-vdW-DF2": [-0.5, 1.9, 3.6], "r²SCAN+rVV10": [-8.9, -5.0, -2.2], "optB88-vdW": [1.6, 3.7, 5.1], "RPBE": [-2.3, 0.4, 2.4], "range": [10.5, 8.7, 7.3], "range_without_RPBE": [10.5, 8.7, 7.3]}}}, "in_rev-vdW-DF2": {"apart": {"RuF5*": "Ru to 3 Al; F to 2 Al; F to 1 Al (×3)", "Al*": "Al to 5 Al and 3 Ru"}, "along_the_path": {"before": {"eV_against_the_top_on_the_structures_mesh": -0.2, "parting_Ru1–F5_Å": 2.14, "forming_F5–Al7_Å": 3.9, "bonded": "Ru to 4 Al; F to 1 Al (×4); Al to 3 Al"}, "top": {"eV_against_the_top_on_the_structures_mesh": 0.0, "parting_Ru1–F5_Å": 2.18, "forming_F5–Al7_Å": 2.77, "bonded": "Ru to 4 Al; F to 1 Al (×4); Al to 2 Al"}, "after": {"eV_against_the_top_on_the_structures_mesh": -2.28, "parting_Ru1–F5_Å": 3.03, "forming_F5–Al7_Å": 1.85, "bonded": "Ru to 5 Al; F to 1 Al (×3); F to 2 Al; Al to 5 Al"}}, "at_the_top": {"bonds_to_the_slab_Å": {"Ru1–Al(l)": [2.58, 2.7, 2.83, 2.88], "F3–Al(l)": [1.78], "F4–Al(l)": [1.82], "F5–Al(l)": [1.77], "F6–Al(l)": [1.8], "Al7–Al(l)": [2.84, 2.93]}, "own_bonds_Å": {"Ru1–F2": 1.91, "Ru1–F3": 2.13, "Ru1–F4": 2.08, "Ru1–F5": 2.18, "Ru1–F6": 2.11}, "bader_charge_e": -2.79, "bader_charges_e": {"Ru1": 0.65, "F2": -0.57, "F3": -0.81, "F4": -0.79, "F5": -0.86, "F6": -0.83, "Al7": 0.43}, "work_function_eV": {"the_layer_alone": 4.55, "with_it": 5.4}, "wavenumbers_cm-1": "54i 47 61 66 92 136 143 150 155 165 169 200 284 324 342 358 429 448 453 470 574", "structure_Å": "Ru1 0.00 0.00 3.67; F2 0.18 0.12 5.57; F3 -0.02 2.13 3.74; F4 -2.06 -0.10 3.91; F5 2.15 0.37 3.69; F6 -0.18 -2.09 3.85; Al7 3.33 -1.98 4.56; Al(l) -0.38 2.09 2.00; Al(l) -2.04 -0.02 2.10; Al(l) 2.15 0.62 1.93; Al(l) -0.55 -2.36 2.11; Al(l) 2.18 -2.28 1.98; Al(l) 4.81 -2.36 2.06"}}, "notes": ["The equation's Al* is a further atom on the whole layer, which is often bound more weakly than the layer's own, and its coverage isn't the layer's. Handing the same piece to the layer's own atoms is another step, the plain splitting.", "Past the top further bonds part, to give RuF3* + AlF* + F*, so the path doesn't end at the equation's products."], "doubts": ["Some of these results are doubtful; see the notes after them."], "notes_on_the_results": {"doubts": ["In rev-vdW-DF2 2 of 6 starts of RuF5* didn't stay as they were. The lowest of those became RuF* + 4 F*, 4.64 eV below the given state, which may be short-lived.", "On PET-MAD 94 of 112 starts of RuF5* broke up, so it may split as it lands. Its state is only the lowest that stayed whole.", "Al* moves an atom of the slab or the layer by 1.51 Å, so it doesn't simply lie on the face as that was cut."]}, "run_times": ["a search for a fragment's layers with the learned potential PET-MAD (84 atoms): 786 s on 16 vCPUs (AMD EPYC).", "anneals by molecular dynamics, and relaxations with a learned potential, and not DFT (78 atoms): 122 s on one shared H100.", "relaxations with a learned potential, and not DFT (78 atoms): 1 s on one shared H100.", "rev-vdW-DF2 relaxation of a slab in our DFT code, 3 runs (78 atoms): 26 to 43 s each on 16 vCPUs (AMD EPYC).", "rev-vdW-DF2 single point on a slab in our DFT code, with a search for lower electronic states, 4 runs (78 to 85 atoms): 35 to 893 s each on 16 vCPUs (AMD EPYC, Intel Xeon).", "a search for a fragment's poses with the learned potential PET-MAD (84 atoms): 1,967 s on 16 vCPUs (Intel Xeon).", "a search for a step's saddles with the learned potential PET-MAD (85 atoms): 3,081 s on 16 vCPUs (Intel Xeon).", "rev-vdW-DF2 search for a saddle and its ends in our DFT code, with the learned potential PET-MAD choosing the steps (85 atoms): 2,390 s on 16 vCPUs (Intel Xeon).", "r²SCAN+rVV10 single point on a slab in our DFT code, with a search for lower electronic states, 2 runs (78 to 85 atoms): 201 to 229 s each on 16 vCPUs (AMD EPYC, Intel Xeon).", "optB88-vdW single point on a slab in our DFT code, with a search for lower electronic states, 2 runs (78 to 85 atoms): 35 to 203 s each on 16 vCPUs (AMD EPYC, Intel Xeon).", "RPBE single point on a slab in our DFT code, with a search for lower electronic states, 2 runs (78 to 85 atoms): 52 to 59 s each on 16 vCPUs (AMD EPYC, Intel Xeon).", "rev-vdW-DF2 force constants of an adsorbate by finite differences in our DFT code, 2 runs (85 atoms): 423 to 878 s each on 16 vCPUs (AMD EPYC, Intel Xeon)."]}